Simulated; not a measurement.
{"formula": "C6H6N9Na3O3", "space_group": "P-62c", "property": "lattice thermal conductivity", "of": {"temperature_K": 300}, "method": {"name": "the phonons' Boltzmann equation with three-phonon, four-phonon and isotope scattering, and wave-like tunnelling between branches, on forces from r²SCAN+rVV10", "program": "The DFT code, phono3py 4.13 and FourPhonon 1.3, with our own scripts for the force constants", "known_error": "In our tests near 300 K, some in PBEsol, crystals that were too anharmonic for this method or had imaginary modes came out at 0.3 to 4 times the measured value."}, "notes": ["The crystal is taken as perfectly ordered, and any mixing of its elements on one kind of site, as in a solid solution, would usually lower the conductivity, and greatly if their masses differ widely.", "An element's sites are numbered in the order in which the structure lists them.", "Wavevectors q are in the reciprocal axes of the conventional cell.", "The remaining notes are on the crystal's structure and ground state.", "The gap in r²SCAN+rVV10 is typically 20 to 30% too narrow, by our tests."], "caution": "Some of these results are doubtful; see the notes after them.", "values": {"conductivity_W_per_m_K": null}, "structure": {"cell": {"a": 10.169, "c": 6.396}, "sites": [["Na", "6g", 0.4052, 0, 0], ["C", "6h", 0.0615, 0.1485, 0.25], ["C", "6h", 0.1247, 0.7359, 0.25], ["O", "6h", 0.464, 0.2016, 0.25], ["N", "6h", 0.0838, 0.6059, 0.25], ["N", "6h", 0.118, 0.301, 0.25], ["N", "6h", 0.155, 0.0909, 0.25], ["H", "6h", 0.3564, 0.1785, 0.25], ["H", "6h", 0.5228, 0.3112, 0.25]], "relaxed_in": "r²SCAN+rVV10", "starting_structure": "a calculated one from the Materials Project"}, "ground_state": {"method": "r²SCAN+rVV10", "program": "dft", "energy_above_hull_meV_per_atom": 117, "magnetic_order": "none"}, "notes_on_the_results": {"notes": ["The conductivity isn't settled, since the calculation gives its phonons a mean width of 16.2% of their frequencies, counting none as over 100%, which is too wide for the method, whose limit is 8%. That width may be the method's error, since the crystal has stiff bonds, with phonons up to 3760 cm⁻¹, and where such bonds swing, as in a molecular ion, this method can overstate four-phonon scattering. Without four-phonon scattering, whose calculated rates are unsure once they are so high, the mean width would be 3.1%. The fitted force constants give no imaginary phonon.", "The solution itself came to 1.36 W/(m K), as a mean over directions. That and the figures below may be far off, and count as no values. In our tests, crystals that were too anharmonic mostly came out at 0.4 to 0.9 times their measured conductivities, but CuI at 4 times. The force constants were fitted to the forces in 26 randomly displaced supercells, with Born charges found by perturbation theory with r²SCAN.", "By direction, the solution came to 1.46 W/(m K) in the plane of a and b, and 1.14 along c. These values by direction aren't settled, since the mesh of phonons is too coarse for them.", "The heat capacity is 2.12 MJ/(m³ K). In displacements as large as classical thermal motion's, the cubic forces are 15% of the harmonic ones. The strongest bonds set that figure, which says little of a loosely held atom. Over all the modes, most of which carry little heat, the phonons' widths are on average 16.2% of their frequencies, and would be 3.1% without four-phonon scattering. Four-phonon collisions make 43% of the scattering of those that carry the heat.", "Half of the heat is carried by phonons below 43 cm⁻¹, and nine tenths below 94, in a spectrum that reaches 3760 and whose widest gap runs from 2267 to 3079. Half is carried by free paths of over 8.6 nm, in modes that hold 0.65% of the heat capacity. Half is carried by phonons that are faster than 2.4 km/s, and half by those that live longer than 3.2 ps. These medians follow whichever modes still carry the heat, so more scattering can raise them.", "By frequency, in steps of 20 cm⁻¹ from zero, the shares of the heat are 11, 16, 43, 18, 4, 3 and 1%, with 4% above 140. By branch, counted from the lowest at each wavevector, the first 6 carry 34, 28, 14, 5, 7 and 1%, and the other 156 together 12%.", "These are the 8 modes with the largest shares of the heat on this mesh of 63 wavevectors, each with its number of equivalent wavevectors, its frequency, speed and lifetime, and their joint share: branch 1 at q = (1/3, 0, 1/7), ×12, 40 cm⁻¹, 3.1 km/s, 3.8 ps, 14.3%; branch 2 at q = (1/3, 0, 1/7), ×12, 44 cm⁻¹, 2.6 km/s, 3.2 ps, 8.8%; branch 2 at q = (1/3, 0, 0), ×6, 42 cm⁻¹, 2.8 km/s, 4.2 ps, 8.1%; branch 1 at q = (1/3, 0, 0), ×6, 27 cm⁻¹, 2.2 km/s, 5.7 ps, 7.2%; branch 3 at q = (0, 0, 1/7), ×2, 33 cm⁻¹, 4.4 km/s, 7.5 ps, 6.3%; branch 2 at q = (0, 0, 1/7), ×2, 16 cm⁻¹, 2.1 km/s, 27 ps, 5.3%; branch 1 at q = (0, 0, 1/7), ×2, 16 cm⁻¹, 2.1 km/s, 27 ps, 5.3%; branch 5 at q = (1/3, 0, 0), ×6, 71 cm⁻¹, 3.7 km/s, 1.5 ps, 5.1%. The modes nearest Γ also stand for the longer waves that the mesh misses, so their shares, and those of the lowest frequencies, depend on the mesh. The four-phonon rates are sampled at random, so the lifetime and share of a mode that is scattered mostly that way can be far off.", "It would be 43% higher without four-phonon scattering, the same with one isotope of each element, and 1% higher by relaxation times. Tunnelling between modes gives 57% of it, or 0.77 W/(m K), which is left out of the shares of the heat above. Our own correction for the longest sound waves, which phono3py's mesh samples poorly, gives 9% of the conductivity. In grains of 100 nm, whose walls scatter every phonon, it is 1.28 W/(m K), or 94% as much. That includes 0.77 W/(m K) of tunnelling, which was calculated again with the walls' scattering added to the modes' widths. Of the heat in those grains, tunnelling aside, half is carried below 44 cm⁻¹ and nine tenths below 100, and the lowest three branches carry 72%. Tunnelling isn't calculated again for the mean values without four-phonon scattering and with one isotope of each element, but is held at 0.77 W/(m K).", "By the fitted force constants, the lowest optical mode at Γ is 72 cm⁻¹, with 52% of its kinetic energy on Na and 28% on O; and the lowest mode of the waves that double the cell, at M, is 40 cm⁻¹, moving the atoms mostly along c, with 37% of its kinetic energy on N (21% on N1 and 12% on N2), 28% on Na, 18% on O and 15% on C (12% on C2). Under 40 cm⁻¹ the fit can be off by tens of cm⁻¹, and can hide a weak instability. A mode can be low because its atoms are heavy, so these shares needn't show which atom is held most loosely.", "At 300 K its phonons are strongly damped. Heat then also shifts their frequencies, which is left out, and can change the value by a third or more. The widths and the four-phonon share may be too high, and the conductivity too low, since the crystal has stiff bonds, with phonons up to 3760 cm⁻¹, and where such bonds swing, as in a molecular ion, this method can overstate four-phonon scattering. Hydrogen's zero-point motion is large, and its effect on the force constants is left out. In our test, r²SCAN gave LiH 1.5 times its measured conductivity, and NaH 3 times a pressed pellet's.", "A separate calculation of its harmonic spectrum, by frozen waves, found no imaginary mode at its own wavevectors."]}, "run_times": {"this_property": ["Drawing of randomly displaced supercells: 3 s on 4 vCPUs (AMD EPYC).", "r²SCAN+rVV10 single point, 30 runs: from 10 s (162 atoms, 2 k-points) to 41 s (270 atoms, 4 k-points) on 16 vCPUs (AMD EPYC), summing to 9.6 min.", "r²SCAN DFPT permittivity and Born charges with their ground state (54 atoms, 36 k-points, further k-points of its own for the field's response): 22 s on 16 vCPUs (AMD EPYC).", "phono3py and FourPhonon, phonon Boltzmann transport with three-phonon scattering and randomly sampled four-phonon processes, after a fit of force constants to given forces (54 atoms, 63 three-phonon q-points): 6.3 min on 16 vCPUs (AMD EPYC).", "Together these used 4.3 vCPU-hours."]}}